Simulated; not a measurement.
{"step": "Ir(acac)(CO)2* + O* → Ir(CH3C(O)CC(CH3)O)(CO)2* + OH*", "abbreviations": {"acac": "acetylacetonate, C5H7O2"}, "face": "Ir(211)", "about": "Part of a network of reactions for the thermal atomic layer deposition of Ir on itself. The slab was cut from the crystal at rev-vdW-DF2's lattice (a = 3.859 Å), and is 8.5 Å thick, with its lowest 50% of atoms held. It has (111) terraces three atoms wide, between (100) steps. In rev-vdW-DF2's tests of this slab with Cl, CO and an adatom, a finer k-mesh than the energies' moved an energy of adsorption by up to 0.008 eV (0.4%), a wider cell (where the site was the same) by 0.009 eV (0.5%), and more held layers by 0.02 eV (1.2%), where the percentages are of those energies' mean size.", "method": "Plane-wave PAW DFT in our DFT code. rev-vdW-DF2 made the structures and vibrations, from starts that learned potentials proposed, and r²SCAN+rVV10, optB88-vdW and RPBE are single points on those structures. optB88-vdW is close kin to rev-vdW-DF2, so their agreement shows little, and RPBE has no dispersion, so it binds large fragments too weakly. A star marks what is adsorbed. Each fragment is alone in its cell on a clean face, where a film that grows is crowded and rough. Energies are electronic, with no zero-point energy unless they say so. The slab is Ir120, with its lowest 60 atoms held, in a cell of 1.82 nm² by 27.5 Å, with a dipole correction. Its k-mesh is 2×2 shifted for structures and 2×2 shifted for energies, which are extrapolated from a Gaussian smearing of 0.2 eV. Each energy had a search for lower electronic states. rev-vdW-DF2's also tested for a magnet, and the other methods have spin only where it found one. Wavenumbers are with the slab held still, so by the reduced mass the stretch of a bond to one of its atoms is too low, by up to about half where that atom is much the lighter. Reactants and products are each at their lowest found, and apart, from runs that aren't among those timed here. For a metal complex that any cycle doses, a whole silane, H2, O2, O3 and N2O, that is only among the forms in which it lands from the gas. Atoms count as bonded within 1.22 times the sum of their covalent radii plus 0.1 Å, and hollows of different stacking aren't told apart.", "search": "The learned potential PET-MAD began 18 scans and 40 guesses with the bonds half made, and refined the lowest, which it also tried at 24 other places. Another learned potential climbed from 32 copies of the lowest tops. DFT tried 4 of the lowest paths, and a lower one may exist. Moves between sites and conformers are taken to be faster than the step. One calculator jumped between all these structures, which is the likely cause of any warning on its trajectory's energy.", "known_errors": ["Against 15 barriers of small molecules on Ru, Rh, Ir and NiAl, derived from measurements (three are those of functionals that match molecular beams, one of them RPBE), the mean absolute error was 0.41 eV (46% of the mean size) in rev-vdW-DF2, 0.50 (55%) in r²SCAN+rVV10, 0.35 (39%) in optB88-vdW and 0.16 (18%) in RPBE. On average rev-vdW-DF2 put the 7 from the gas 0.56 eV (77%) too low, the 5 splittings on the surface 0.29 eV (31%) too low and the 3 recombinations 0.28 eV (22%) too high. In rev-vdW-DF2, 29 differences between them of over 0.2 eV (0.87 on average) were 58% off, and 86% had the right sign. So rev-vdW-DF2 missed our pass mark (0.2 eV and 25%, with differences under 50% off and 85% right in sign). RPBE met it. Trends between faces are barely tested. No measured case had a halogen, a precursor or a large ligand, or was on Mo or a silicide.", "In all 26 whole reactions that were checked against tabulated enthalpies (of metal halides, carbonyls and RuO₄), all four methods put the way from the gaseous precursor to the film too far uphill, by a mean 1.6 to 1.9 eV a molecule (47% to 57% of the mean size). Their spread doesn't show this error, and how it's shared among the steps is unknown.", "A random 162 steps were searched again on PET-MAD alone, about three times as hard and from another seed. In rev-vdW-DF2 its top was over 0.1 eV lower (about 14% of a typical barrier) in 24, and that much higher in 11. Only 10 of the lower ones were converged saddles that lead to the products, and those were at most 0.5 eV lower.", "As a test of the program alone, VASP made r²SCAN+rVV10 single points on the same structures for 1099 steps of smaller fragments without spin. Its barriers differed from our DFT code's by a mean 0.004 eV (0.6% of their mean size), and by at most 0.03."], "outcome": "The top is a saddle that was converged on DFT's forces, with a negative curvature along its mode. DFT relaxations from its two sides gave the structures before and after it. Those could stop at 0.05 eV/Å, so either may be a shelf and no true minimum.", "top_above_the_reactants_eV": {"rev-vdW-DF2": 2.18, "r²SCAN+rVV10": 2.29, "optB88-vdW": 2.28, "RPBE": 2.4, "range": "0.22 eV, 10% of their mean size (0.11 eV without RPBE)"}, "reaction_energy_eV": {"rev-vdW-DF2": -0.17, "r²SCAN+rVV10": -0.16, "optB88-vdW": -0.12, "RPBE": -0.3, "range": "0.18 eV, 96% of their mean size (0.05 eV without RPBE)", "signs": "agree"}, "rates": {"about": "By transition-state theory, at kT/h over the highest in free energy of the top and the two sides, with no tunnelling, diffusion or count of equivalent paths. Where two fragments meet, a constant is per site, and is to be multiplied by both coverages. The adsorbate's atoms vibrate harmonically on a rigid slab, with imaginary modes and those under 50 cm⁻¹ raised to that, which understates the entropy of what is loosely bound.", "°C": [200, 300, 400], "forward": {"rev-vdW-DF2_zero_point_change_to_the_top_eV": -0.16, "rev-vdW-DF2_prefactor_over_the_top_at_300_°C_per_s": "3.1e+12", "log10_rate_constant_per_s": {"rev-vdW-DF2": [-9.1, -5.3, -2.6], "r²SCAN+rVV10": [-10.3, -6.2, -3.4], "optB88-vdW": [-10.1, -6.1, -3.3], "RPBE": [-11.4, -7.1, -4.2], "range": [2.3, 1.8, 1.6], "range_without_RPBE": [1.2, 0.9, 0.8]}}, "backward": {"rev-vdW-DF2_zero_point_change_to_the_top_eV": -0.18, "rev-vdW-DF2_prefactor_over_the_top_at_300_°C_per_s": "2.0e+12", "log10_rate_constant_per_s": {"rev-vdW-DF2": [-10.9, -6.8, -4.0], "r²SCAN+rVV10": [-12.0, -7.7, -4.7], "optB88-vdW": [-11.4, -7.2, -4.3], "RPBE": [-14.6, -9.9, -6.6], "range": [3.7, 3.1, 2.6], "range_without_RPBE": [1.1, 0.9, 0.7]}}}, "in_rev-vdW-DF2": {"apart": {"Ir(acac)(CO)2*": "Ir to 5 Ir; C to 1 Ir (×3); O to 1 Ir", "O*": "O to 2 Ir", "Ir(CH3C(O)CC(CH3)O)(CO)2*": "Ir to 5 Ir; C to 2 Ir; O to 1 Ir; C to 1 Ir", "OH*": "O to 2 Ir"}, "along_the_path": {"before": {"eV_against_the_top_on_the_structures_mesh": -1.54, "parting_C8–H9_Å": 1.09, "forming_H9–O20_Å": 2.21, "bonded": "Ir to 5 Ir; C to 1 Ir (×4); O to 1 Ir; O to 2 Ir"}, "top": {"eV_against_the_top_on_the_structures_mesh": 0.0, "parting_C8–H9_Å": 1.65, "forming_H9–O20_Å": 1.08, "bonded": "Ir to 5 Ir; C to 1 Ir (×4); O to 1 Ir; O to 2 Ir"}, "after": {"eV_against_the_top_on_the_structures_mesh": -0.12, "parting_C8–H9_Å": 2.37, "forming_H9–O20_Å": 0.98, "bonded": "Ir to 5 Ir; C to 1 Ir (×4); O to 1 Ir; O to 2 Ir"}}, "at_the_top": {"bonds_to_the_slab_Å": {"Ir1–Ir(s)": [2.71, 2.74, 2.76, 2.77, 2.78], "C6–Ir(s)": [2.44], "O7–Ir(s)": [2.0], "C8–Ir(s)": [2.1], "C16–Ir(s)": [2.0], "C18–Ir(s)": [2.03], "O20–Ir(s)": [1.97, 2.27]}, "own_bonds_Å": {"C2–C6": 1.5, "C6–O7": 1.34, "C6–C8": 1.44, "C8–C10": 1.45, "C10–C11": 1.5, "Ir1–O15": 2.15, "C10–O15": 1.28, "Ir1–C16": 2.08, "C16–O17": 1.18, "Ir1–C18": 2.03, "C18–O19": 1.18}, "bader_charge_e": -1.16, "bader_charges_e": {"Ir1": 0.41, "C2": 0.03, "C6": 0.58, "O7": -0.96, "C8": -0.29, "C10": 0.81, "C11": -0.01, "O15": -1.05, "C16": 0.8, "O17": -1.07, "C18": 0.82, "O19": -1.05, "O20": -0.92}, "work_function_eV": {"clean": 5.53, "with_it": 5.54}, "d_band_centre_of_the_bonded_atoms_when_clean_eV": -2.03, "largest_move_of_a_slab_atom_Å": 0.18, "wavenumbers_cm-1": "631i 53 62 65 74 86 92 109 125 129 144 157 174 185 190 204 210 256 311 330 338 347 377 377 384 414 417 425 441 476 523 538 598 610 828 880 956 969 986 1003 1095 1162 1191 1318 1332 1351 1369 1388 1412 1415 1423 1786 1804 1851 2894 2930 2970 2998 3039 3050", "structure_Å": "Ir1 0.00 0.00 0.93; C2 5.97 1.37 2.70; H3 6.77 0.82 2.18; H4 6.14 2.45 2.60; H5 6.00 1.10 3.77; C6 4.61 0.96 2.18; O7 4.42 -0.36 2.04; C8 3.51 1.89 2.17; H9 4.07 3.44 2.13; C10 2.09 1.69 2.31; C11 1.23 2.91 2.49; H12 1.82 3.83 2.51; H13 0.47 2.98 1.69; H14 0.67 2.80 3.43; O15 1.55 0.53 2.34; C16 -1.54 1.06 1.86; O17 -1.68 1.49 2.95; C18 -0.71 -1.73 1.73; O19 -0.45 -2.37 2.69; O20 4.58 4.06 1.40; Ir(s) 0.32 -1.31 -1.41; Ir(s) -0.22 1.41 -1.41; Ir(s) 2.18 0.47 -0.71; Ir(s) -1.90 -1.81 0.09; Ir(s) -2.47 0.95 0.10; Ir(s) 4.07 2.23 0.17; Ir(s) 4.61 -0.47 0.05; Ir(s) 3.51 5.04 0.07"}}, "notes": ["Whatever has over nine atoms other than H is in a wider cell than the rest. Each energy is taken against its own cell's clean slab."], "run_times": ["a search for a fragment's poses with the learned potential PET-MAD (139 atoms): 2,344 s on 16 vCPUs (Intel Xeon).", "a search for a step's saddles with the learned potential PET-MAD (140 atoms): 1,573 s on 16 vCPUs (Intel Xeon).", "rev-vdW-DF2 search for a saddle and its ends in our DFT code, with the learned potential PET-MAD choosing the steps, 2 runs (140 atoms): 2,794 to 3,157 s each on 16 vCPUs (AMD EPYC).", "rev-vdW-DF2 relaxation of a slab in our DFT code (120 atoms): 117 s on 16 vCPUs (AMD EPYC).", "rev-vdW-DF2 single point on a slab in our DFT code, with a search for lower electronic states, 3 runs (120 to 140 atoms): 104 to 2,222 s each on 16 vCPUs (AMD EPYC, Intel Xeon).", "r²SCAN+rVV10 single point on a slab in our DFT code, with a search for lower electronic states, 2 runs (120 to 140 atoms): 311 to 488 s each on 16 vCPUs (AMD EPYC, Intel Xeon).", "optB88-vdW single point on a slab in our DFT code, with a search for lower electronic states, 2 runs (120 to 140 atoms): 111 to 120 s each on 16 vCPUs (AMD EPYC).", "RPBE single point on a slab in our DFT code, with a search for lower electronic states, 2 runs (120 to 140 atoms): 76 to 92 s each on 16 vCPUs (AMD EPYC).", "searches for saddles and their ends with a learned potential, and not DFT (140 atoms): 34 s on one shared H100.", "rev-vdW-DF2 force constants of an adsorbate by finite differences in our DFT code, 4 runs (140 atoms): 1,519 to 5,740 s each on 16 vCPUs (AMD EPYC, Intel Xeon)."]}